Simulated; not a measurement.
{"formula": "Na2Ca3Al2F14", "space_group": "I2_13", "property": "Pockels effect", "method": {"name": "r²SCAN perturbation theory for χ⁽²⁾, the Raman tensors, the Born charges and the vibrations at Γ, in a clamped cell at 0 K and at low optical frequency", "program": "The DFT code, with our own scripts for combining those by Veithen, Gonze and Ghosez's formula", "known_error": "In our tests on ten bulk crystals with gaps over 1.5 eV in r²SCAN, a main entry was typically 16% from the measured one and 0.6 to 1.3 times it, but three or four times off against films of AlN and GaN, and other entries were rougher."}, "notes": ["r is in Voigt's notation, with x, y and z along a, b and c. Symmetry gives the entries that aren't listed, and all change sign in the inverted crystal.", "Each largest value is over all polarisations of the light and directions of the field. The field's sense, which isn't given, is the one that makes r positive, and its parts' signs follow that.", "A field E changes the refractive index n by −n³rE/2.", "A direction in square brackets is a lattice vector's.", "The remaining notes are on the crystal's structure and ground state.", "The gap of a halide in r²SCAN is typically 25 to 35% too narrow, by our tests."], "structure": {"cell": {"a": 10.201}, "sites": [["Na", "8a", 0.0844, 0.0844, 0.0844], ["Ca", "12b", 0.4663, 0, 0.25], ["Al", "8a", 0.2472, 0.2472, 0.2472], ["F", "8a", 0.4605, 0.4605, 0.4605], ["F", "24c", 0.1194, 0.136, 0.3058], ["F", "24c", 0.1364, 0.3631, 0.8142]], "relaxed_in": "r²SCAN", "starting_structure": "a measured one from the Crystallography Open Database"}, "values": {"largest_r_pm_per_V": 0.34, "largest_n3r_pm_per_V": 0.95, "largest_n3r_over_the_permittivity_along_the_field_pm_per_V": 0.14, "of_the_largest_r": {"light_polarised": "along [111]", "field": "along [111]", "electrons_part_pm_per_V": -0.04, "ions_part_pm_per_V": 0.39, "clamped_permittivity_along_the_field": 7.02, "vibrations_that_give_most": [{"frequency_cm-1": 82, "part_pm_per_V": 0.35, "kinetic_energy": "78% on Na and 18% on F"}]}, "r_pm_per_V": {"r41": 0.3}, "electrons_parts_pm_per_V": {"r41": -0.04}, "ions_parts_pm_per_V": {"r41": 0.33}, "refractive_index": 1.406}, "ground_state": {"method": "r²SCAN", "program": "dft", "energy_above_hull_meV_per_atom": 0, "magnetic_order": "none"}, "notes_on_the_results": {"notes": ["The electrons' response keeps r²SCAN's own gap, which is about 8.2 eV on its k-mesh, though a mesh can miss the band edges. The cell is clamped, as above its acoustic resonances, so the part that a piezoelectric strain adds is left out.", "An assumed error of 0.06 eV/Å² in the force constants could change the largest r by about 0.05 pm/V.", "The product n³r is largest for about the same light and field as r.", "The ratio of n³r to the clamped permittivity along the field is largest for about the same light and field as r."]}, "run_times": {"this_property": ["r²SCAN DFPT Raman tensors and χ⁽²⁾ with their ground state (42 atoms, 2×2×2 k-mesh, further k-points of its own for the field's response): 93 s on 16 vCPUs (Intel Xeon).", "r²SCAN DFPT Γ-point phonons, permittivity and Born charges with their ground state (42 atoms, 3×3×3 k-mesh, further k-points of its own for the field's response): 2.5 min on 16 vCPUs (Intel Xeon).", "Together these used 65 vCPU-minutes."]}}